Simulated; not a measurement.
{"material": "BaPd2P4", "space_group": "I4/mmm (139)", "method": "Plane-wave PAW DFT in our DFT code, on a perfect, fully ordered crystal, which may really be disordered, or stable only at another pressure or temperature. The main method, r²SCAN, relaxed it at 0 K within its space group, and searched its primitive cell for a lower electronic or magnetic state. Its Fermi surface is in r²SCAN, PBEsol, LAK (the meta-GGA of Lebeda, Aschebrock and Kümmel), HSE06 and r²SCAN with spin–orbit coupling, all from that structure and any moments, with no further search. Spin–orbit coupling is left out unless it's named. The interpolated bands were cut into sheets at a row of energies, for a thermal mean at 295 K, and Chambers's formula was summed over the electrons' semiclassical orbits on them, without magnetic breakdown. Except in any section on phonons, the scattering isn't calculated. Every state is assumed to have either the same mean free path λ or the same relaxation time, whose size then cancels from the weak-field Hall coefficient. In r²SCAN with spin–orbit coupling the sheets are the program's coarser ones, since the run with the usual ones failed. The Hall tensors for assumed scattering in r²SCAN with spin–orbit coupling, at 295 K, and any bands' parts of them, come instead from further runs, in which our own code summed the weak-field limit of Chambers's formula over the sheets' triangles, with no orbits. Those sheets were cut at the usual accuracy, though in r²SCAN with spin–orbit coupling without the program's optional refinement.", "definitions": "The Hall tensor R is that of E = (R B) × J, and is negative for electrons. Its mean is a third of its trace. The Hall density is 1/|eR|, from that mean, and counts the carriers only for a single round pocket. ρλ is the resistivity times an equal path, and its mean is that of the mean conductivity. The Hall mobility is the size of the mean R over the mean resistivity, so in an anisotropic metal it mixes directions. It's left out where the anisotropy is extreme, or puts it above the mobility for every choice of axes. The ballistic conductance is per area of the named plane. x lies along a, y in the plane of a and b, and z at right angles to both.", "tests": "Our tests, as shares of a Hall tensor's largest component (or of 0.5e-10 m³/C, if that is more), for assumed scattering: in the main method, finer meshes and sheets moved about 4,000 metals' tensors at 0 K by a median 0.3%, about one in 100 by over 10%, and the worst by 56%. Our own sum over the triangles stands in for the orbits where the usual sheets failed, where ρλ differs over tenfold between directions, or where the tensors at 0 and 295 K lie very far apart. In PBEsol, VASP with BoltzTraP2 repeated 131 cells of up to 8 atoms within a median 2.5% for equal paths and 5% for equal times, though a tenth were over about 20% off, and the worst 73%. The finer settings moved the mean transverse magnetoresistance at 100 T nm by a median 0.3% of itself and up to 20%, where it's over 0.001%. HSE06's k-mesh is twice as coarse as the others', and neither it nor the phonons' meshes were tested.", "lab_check": "Our Hall coefficients missed their lab check, which was fixed beforehand for equal paths. In 15 nonmagnetic compounds at room temperature, two of them silicides and none an aluminide, the main method's differed from the measured ones by a median 59%, with one sign wrong, and 5 of 14 elements' signs were wrong too. For equal times the compounds' differed by 57%, with no sign wrong. With the phonons' own scattering they differed by 39%, with no sign wrong, in the 14 that gave a value. Most of the measurements are of films or were read off figures, and three doubtful ones were left out. Other studies of three of our worst misses, which we looked for only afterwards, differ from those used by up to tenfold and lie nearer to ours, so these figures may overstate our errors up to twofold.", "with_the_phonons'_scattering": "Its phonons weren't calculated, so its stability is unchecked too.", "Hall_coefficient_at_295_K_for_assumed_scattering_1e-10_m3_C": {"r²SCAN": {"equal_mean_free_paths": {"field along a": 11.0, "field along c": 17.7, "mean": 13.2}, "equal_relaxation_times": {"field along a": 2.74, "field along c": 13.3, "mean": 6.25}}, "PBEsol": {"equal_mean_free_paths": {"field along a": 7.69, "field along c": 14.3, "mean": 9.9}, "equal_relaxation_times": {"field along a": 1.31, "field along c": 10.6, "mean": 4.42}}, "LAK": {"equal_mean_free_paths": {"field along a": 14.2, "field along c": 24.7, "mean": 17.7}, "equal_relaxation_times": {"field along a": 4.33, "field along c": 19.6, "mean": 9.41}}, "HSE06": {"equal_mean_free_paths": {"field along a": 14.7, "field along c": 34.5, "mean": 21.3}, "equal_relaxation_times": {"field along a": -0.506, "field along c": 28.8, "mean": 9.26}}, "r²SCAN with spin–orbit coupling": {"equal_mean_free_paths": {"field along a": 11.7, "field along c": 18.6, "mean": 14.0}, "equal_relaxation_times": {"field along a": 3.4, "field along c": 14.4, "mean": 7.06}}}, "its_mean_for_equal_paths": {"sign": "All 5 methods with a value have it positive, though they share that assumption.", "range_across_methods_1e-10_m3_C": 11.4, "as_percent_of_their_mean_size": 75.0}, "from_that_mean": {"r²SCAN": {"sign": "as of holes", "Hall_density_1e22_per_cm3": 0.471, "Hall_density_per_atom": 0.0941, "Hall_mobility_for_each_nm_of_path_cm2_V_s": 4.31}, "PBEsol": {"sign": "as of holes", "Hall_density_1e22_per_cm3": 0.63, "Hall_density_per_atom": 0.126, "Hall_mobility_for_each_nm_of_path_cm2_V_s": 3.4}, "LAK": {"sign": "as of holes", "Hall_density_1e22_per_cm3": 0.353, "Hall_density_per_atom": 0.0705, "Hall_mobility_for_each_nm_of_path_cm2_V_s": 5.25}, "HSE06": {"sign": "as of holes", "Hall_density_1e22_per_cm3": 0.293, "Hall_density_per_atom": 0.0584, "Hall_mobility_for_each_nm_of_path_cm2_V_s": 5.23}, "r²SCAN with spin–orbit coupling": {"sign": "as of holes", "Hall_density_1e22_per_cm3": 0.446, "Hall_density_per_atom": 0.089, "Hall_mobility_for_each_nm_of_path_cm2_V_s": 4.48}}, "by_band_in_r²SCAN_for_equal_paths": {"about": "The bands near the Fermi level, upwards in energy, but for those with next to no part. Two that a screw axis sticks together on a face of the zone count as one.", "bands": [{"percent_of_the_conductivity": 5.2, "part_of_the_mean_Hall_coefficient_1e-10_m3_C": 2.41}, {"percent_of_the_conductivity": 64.6, "part_of_the_mean_Hall_coefficient_1e-10_m3_C": 18.9}, {"percent_of_the_conductivity": 30.2, "part_of_the_mean_Hall_coefficient_1e-10_m3_C": -8.09}]}, "magnetoresistance": {"about": "The rise of the resistivity in a field, in % and to no finer than 0.001, for equal paths. It depends only on the field times the path. A mean is over fields and currents along x, y and z. These values have no lab check.", "transverse_mean": {"r²SCAN": {"100 T nm": 3.1, "1000 T nm": 88.0}, "PBEsol": {"100 T nm": 3.2, "1000 T nm": 89.0}, "LAK": {"100 T nm": 3.1, "1000 T nm": 88.0}, "HSE06": {"100 T nm": 2.5, "1000 T nm": 76.0}, "r²SCAN with spin–orbit coupling": {"100 T nm": 2.9, "1000 T nm": 86.0}}, "longitudinal_mean": {"r²SCAN": {"100 T nm": 0.93, "1000 T nm": 20.0}, "PBEsol": {"100 T nm": 0.96, "1000 T nm": 20.0}, "LAK": {"100 T nm": 1.0, "1000 T nm": 21.0}, "HSE06": {"100 T nm": 1.0, "1000 T nm": 26.0}, "r²SCAN with spin–orbit coupling": {"100 T nm": 0.86, "1000 T nm": 20.0}}, "in_r²SCAN_at_100_T_nm": {"field along x": {"current along x": 0.98, "current along y": 3.3, "current along z": 1.5}, "field along y": {"current along x": 3.3, "current along y": 0.98, "current along z": 1.5}, "field along z": {"current along x": 4.7, "current along y": 4.7, "current along z": 0.82}}}, "Fermi_surface": {"r²SCAN": {"rho_lambda_1e-16_ohm_m2": {"along a": 27.9, "along c": 38.4, "mean": 30.7}, "mean_speed_1e5_m_s": 5.39, "ballistic_conductance_1e15_S_m2": {"(001)": 0.201, "(100)": 0.248, "(110)": 0.266, "(101)": 0.236, "(111)": 0.247}}, "PBEsol": {"rho_lambda_1e-16_ohm_m2": {"along a": 26.2, "along c": 37.4, "mean": 29.1}, "mean_speed_1e5_m_s": 5.33, "ballistic_conductance_1e15_S_m2": {"(001)": 0.209, "(100)": 0.265, "(110)": 0.28, "(101)": 0.248, "(111)": 0.259}}, "LAK": {"rho_lambda_1e-16_ohm_m2": {"along a": 31.1, "along c": 40.1, "mean": 33.6}, "mean_speed_1e5_m_s": 5.08, "ballistic_conductance_1e15_S_m2": {"(001)": 0.191, "(100)": 0.223, "(110)": 0.24, "(101)": 0.217, "(111)": 0.225}}, "HSE06": {"rho_lambda_1e-16_ohm_m2": {"along a": 36.7, "along c": 52.0, "mean": 40.7}, "mean_speed_1e5_m_s": 5.92, "ballistic_conductance_1e15_S_m2": {"(001)": 0.15, "(100)": 0.19, "(110)": 0.198, "(101)": 0.178, "(111)": 0.184}}, "r²SCAN with spin–orbit coupling": {"rho_lambda_1e-16_ohm_m2": {"along a": 28.5, "along c": 38.5, "mean": 31.2}, "mean_speed_1e5_m_s": 5.29, "ballistic_conductance_1e15_S_m2": {"(001)": 0.2, "(100)": 0.244, "(110)": 0.26, "(101)": 0.233, "(111)": 0.243}}}, "at_0_K": {"Hall_coefficient_1e-10_m3_C": {"r²SCAN": {"equal_mean_free_paths": {"field along a": 11.1, "field along c": 17.6, "mean": 13.3}, "equal_relaxation_times": {"field along a": 3.13, "field along c": 13.8, "mean": 6.7}}, "HSE06": {"equal_mean_free_paths": {"field along a": 15.8, "field along c": 33.9, "mean": 21.9}, "equal_relaxation_times": {"field along a": -0.315, "field along c": 28.4, "mean": 9.26}}}, "largest_change_of_a_component_with_finer_meshes_and_sheets_in_r²SCAN": {"equal_mean_free_paths": {"1e-10_m3_C": 0.034, "percent_of_the_largest_component": 0.2}, "equal_relaxation_times": {"1e-10_m3_C": 0.023, "percent_of_the_largest_component": 0.2}}}, "second_code": {"method": "VASP 6.6.1's PBEsol bands on the same structure, interpolated by BoltzTraP2 and summed at 295 K by our own code. That interpolation converges slowly where bands cross, so its values on a coarser mesh are given too.", "Hall_coefficient_1e-10_m3_C_from_3360_distinct_k_points": {"equal_mean_free_paths": {"field along a": 8.31, "field along c": 14.5, "mean": 10.4}, "equal_relaxation_times": {"field along a": 2.0, "field along c": 10.7, "mean": 4.89}}, "Hall_coefficient_1e-10_m3_C_from_1452_distinct_k_points": {"equal_mean_free_paths": {"field along a": 7.95, "field along c": 14.3, "mean": 10.1}, "equal_relaxation_times": {"field along a": 1.35, "field along c": 11.4, "mean": 4.7}}, "largest_difference_from_dft's_PBEsol_as_percent_of_its_largest_component": {"equal_mean_free_paths": 4.4, "equal_relaxation_times": 6.4}}, "copper_calculated_likewise": {"Hall_coefficient_at_295_K_1e-10_m3_C": {"with_the_phonons'_scattering": {"r²SCAN": -0.399, "PBEsol": -0.389, "RPBE": -0.477}, "equal_mean_free_paths": {"r²SCAN": -0.357, "PBEsol": -0.358, "LAK": -0.35, "HSE06": -0.375}, "equal_relaxation_times": {"r²SCAN": -0.452, "PBEsol": -0.453, "LAK": -0.444, "HSE06": -0.472}}, "transverse_magnetoresistance_at_100_T_nm_percent": {"r²SCAN": 0.027, "PBEsol": 0.027, "LAK": 0.027, "HSE06": 0.028}}, "structure_in_r²SCAN": {"conventional_cell": {"lengths_A": [6.8444, 6.8444, 5.9625], "angles_deg": [90.0, 90.0, 90.0]}, "primitive_vectors_A": [[-3.4222, 3.4222, 2.9813], [3.4222, -3.4222, 2.9813], [3.4222, 3.4222, -2.9813]], "fractional_sites": [["Ba", 0.0, 0.0, 0.0], ["Pd", 0.75, 0.25, 0.5], ["Pd", 0.25, 0.75, 0.5], ["P", 0.5, 0.2733, 0.7733], ["P", 0.5, 0.7267, 0.2267], ["P", 0.2733, 0.5, 0.7733], ["P", 0.7267, 0.5, 0.2267]]}, "run_times": ["r²SCAN relaxation of the crystal, with a search for lower electronic states, in our DFT code (7 atoms): 144 s on 32 vCPUs (AMD EPYC).", "r²SCAN Fermi sheets at 295 K, with their orbits in a magnetic field, in our DFT code (7 atoms): 777 s on 16 vCPUs (Intel Xeon).", "r²SCAN Fermi sheets at 0 K, with their orbits in a magnetic field, in our DFT code, 2 runs (7 atoms): 47 to 94 s each on 16 vCPUs (Intel Xeon).", "PBEsol Fermi sheets at 295 K, with their orbits in a magnetic field, in our DFT code (7 atoms): 158 s on 16 vCPUs (AMD EPYC).", "LAK Fermi sheets at 295 K, with their orbits in a magnetic field, in our DFT code (7 atoms): 64 s on 16 vCPUs (AMD EPYC).", "HSE06 Fermi sheets at 295 K, with their orbits in a magnetic field, in our DFT code (7 atoms): 103 s on 16 vCPUs (AMD EPYC).", "HSE06 Fermi sheets at 0 K, with their orbits in a magnetic field, in our DFT code (7 atoms): 28 s on 16 vCPUs (AMD EPYC).", "r²SCAN with spin–orbit coupling Fermi sheets at 295 K, with their orbits in a magnetic field, in our DFT code, in which at least one calculation stopped for want of memory: 68 s on 16 vCPUs (AMD EPYC).", "r²SCAN with spin–orbit coupling Fermi sheets at 295 K, with their orbits in a magnetic field, in our DFT code (7 atoms): 48 s on 16 vCPUs (Intel Xeon).", "r²SCAN with spin–orbit coupling Fermi sheets at 295 K, for the sum over their triangles, in our DFT code (7 atoms): 81 s on 16 vCPUs (Intel Xeon)."]}